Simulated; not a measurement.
{"formula": "Sr2CaWO6", "space_group": "P2_1/c", "property": "point defect", "of": {"defect": "Li on Sr's site"}, "method": {"name": "r²SCAN supercell at one k-point, searched from several starting structures in PBEsol, corrected for its size, and set against HSE06's band edges", "program": "VASP 6.6.1, with our DFT code for the band edges and the permittivity, and pydefect 0.10.1 for the correction", "known_error": "Twenty-four acceptors' levels were 0.26 eV from measured ones on average, and mostly too deep, and localised holes were up to 0.8 eV too deep; formation energies were 0.5 eV off for Schottky and Frenkel pairs, nearly all in halides, and a like calculation of neutral oxygen vacancies was 0.8 eV off."}, "notes": ["Charges from +1 to −1 were calculated, in a supercell of 80 atoms whose images lie 11.5 Å apart. There, at one mean-value k-point, away from Γ, VASP relaxed nine defect structures with PBEsol, and then, with r²SCAN, the best at each charge that the defect held. A relaxation stops, often at its first step in the second functional, once it is predicted to gain under 4 meV more in the first or 8 meV in the second, and that gain is counted. One that runs out of steps may have up to 50 meV left. The size correction (after Kumagai and Oba) uses a static permittivity of 19 to 21 by axis.", "This Li has no valence electron left to give once the defect's charge is −1, so at +1 the further holes are on the host's atoms. Only the nearest neighbours are listed, so longer bonds may be left out. In such a compound of W, HSE06's gap may be too wide as well as too narrow, and the levels' depths err with it. The edges' error also passes into the formation energies of charged states, and of those with a shallow or localised carrier.", "The remaining notes are on the crystal's structure and ground state.", "In a wide-gap oxide of Ti, V, Nb, Ta, Mo or W, the gap in r²SCAN is typically 0 to 15% below the measured edge of absorption, by our tests."], "caution": "Some of these results are doubtful; see the notes after them.", "values": {"host_band_gap_eV": 4.63, "stable_charges": [1, 0, -1], "transition_levels": [{"charges": "+1/0", "above_valence_band_eV": null, "below_conduction_band_eV": null}, {"charges": "0/-1", "above_valence_band_eV": 1.33, "below_conduction_band_eV": 3.3, "kind": "hole localised at the defect"}], "formation_energy_with_fermi_level_at_valence_band_top_eV": {"+1": 1.39, "0": 1.95, "-1": 3.27}, "formation_energy_with_fermi_level_in_mid_gap_eV": 0.96, "growth_for_these_energies": {"favours_the_defect": "most", "chemical_potentials_from_elements_at_0_K_eV": {"Li": -2.75, "Sr": -5.52}, "in_equilibrium_with": ["O₂ gas at 1000 K and 1 bar", "solid Ca₃WO₆ from the Materials Project", "solid Li₄WO₅ (structure by analogy)", "solid SrWO₄ from the Materials Project"]}, "unpaired_electrons": {"+1": 0, "0": 1, "-1": 0}, "capture_of_a_carrier": {"charge_before": 0, "captures": "electron", "zero_phonon_line_eV": 3.3, "relaxation_energy_eV": 1.47, "mean_phonon_energy_meV": 54, "huang_rhys_factor": 27.2, "classical_barrier_to_nonradiative_capture_eV": 0.57, "emission_peak_if_radiative_eV": 1.83, "emission_width_at_300_K_eV": 0.75}}, "structure": {"cell": {"a": 5.759, "b": 5.876, "c": 10.026, "beta": 125.22}, "sites": [["Sr", "4e", 0.2391, 0.0426, 0.7485], ["Ca", "2a", 0, 0, 0], ["W", "2d", 0.5, 0, 0.5], ["O", "4e", 0.1918, 0.1874, 0.4602], ["O", "4e", 0.2691, 0.7325, 0.4524], ["O", "4e", 0.3557, 0.0271, 0.2733]], "relaxed_in": "r²SCAN", "starting_structure": "a measured one from the Crystallography Open Database"}, "ground_state": {"method": "r²SCAN", "program": "our DFT code", "energy_above_hull_meV_per_atom": 0, "magnetic_order": "none"}, "notes_on_the_results": {"notes": ["Aligned by the mean electrostatic potential, HSE06's valence-band top lies 0.75 eV below r²SCAN's, and its conduction-band bottom 0.39 eV above r²SCAN's, whose gap is 3.49 eV with the supercell's settings. These values leave out spin–orbit coupling, which narrows the ground state's gap by 0.04 eV. Unless it is said below, a deep level stays put while those edges move, so its depth changes by that edge's shift.", "The level (+1/0) isn't settled, since if the localised hole comes out too deep, it comes out too near the valence band. The crossing (+1/−1) doesn't depend on that, and lies 0.94 eV above the valence-band top. At the level (0/−1) the hole is localised on a pair of O that were 2.64 Å apart. Its energy is taken from the orbital that it empties, in the distorted cell with that orbital filled, since r²SCAN would spread it out, and moves with the valence-band top from r²SCAN to HSE06.", "At a charge of −1, it has 4 O at 2.05 to 2.26 Å, where Sr had 8 O at 2.50 to 2.91 Å (of which 5 O are now 3.42 to 3.76 Å away), and lies 1.1 Å off the site. At a charge of +1, it has 4 O at 1.96 to 2.94 Å, where Sr had 8 O at 2.50 to 2.91 Å (of which 4 O are now 3.24 to 3.61 Å away), and lies 0.8 Å off the site, and one O atom has moved 1.2 Å towards the defect's site, and two O have formed a bond of 1.50 Å. At a charge of 0 the defect has the localised hole. It is shared by two O, which close from 2.64 to 2.29 Å and hold 56% and 34% of its orbital.", "At a charge of 0 the defect can capture an electron from the conduction-band bottom, which frees 3.30 eV. The atoms then move, by 3.8 amu^½ Å in mass-weighted distance, and give 1.47 eV to phonons, so the emission peaks at 1.83 eV. Of that relaxation, 0.37 eV is the correction for the cell's size, mostly for the ions' polarisation beyond it. The motion and its forces are only those within the cell. By the forces that set off that motion, the phonons' mean energy is 54 meV, and so the Huang–Rhys factor is 27. That makes the band 0.66 eV wide at half its height in the cold, and 0.75 eV at 300 K. The two states' parabolas cross 0.57 eV up, which is the classical barrier to capture without light. Any error in HSE06's gap passes into these energies. Stiff modes rule the phonons' mean energy, so the Huang–Rhys factor is a lower bound. The electron is taken from its band's edge, though by this method it first traps itself in this crystal, by 0.39 eV, which would lower the zero-phonon line by as much. In our tests in GaN, this method's emission peaks were 0.15 to 0.9 eV too low.", "By this method a hole also traps itself in the perfect crystal, by 0.88 eV, so no more than the rest of its depth binds it to the defect.", "These numbers aren't settled, and are only for information. Counted from the valence-band top, the runs put the level (+1/0) at 0.56 eV.", "O₂ is taken as no richer than at 1000 K and 1 bar, and all else is at 0 K. With the Fermi level less than 1.35 eV below the conduction-band bottom its energy is below zero, so it would form until it had pushed the Fermi level back."]}, "run_times": {"this_property": ["Our DFT code, r²SCAN single point (20 atoms, 36 k-points): 10 s on 4 vCPUs (Intel Xeon).", "Our DFT code, HSE06 single point with band energies (20 atoms, 24 k-points, bands at 5 k-points): 2.0 min on 16 vCPUs (AMD EPYC).", "Our DFT code, r²SCAN single point with band energies (20 atoms, 64 k-points, bands at 4 k-points): 17 s on 4 vCPUs (AMD EPYC).", "Our DFT code, r²SCAN DFPT Γ-point phonons, permittivity and Born charges with their ground state (20 atoms, 36 k-points, further k-points of its own for the field's response): 57 s on 16 vCPUs (AMD EPYC).", "pydefect, finite-size charge corrections, 18 runs: 2 to 3 s each on 4 vCPUs (AMD EPYC), summing to 43 s.", "Its runs, timed or not, include those on the perfect crystal, and any on an element, but not those behind its hull of competing phases."]}}